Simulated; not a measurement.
{"formula": "Cs3(O2)2", "space_group": "Fdd2", "property": "refractive index and optical absorption", "method": {"name": "r²SCAN+rVV10 by independent particles, moved to HSE06's gap, without excitons, local fields, phonons or spin–orbit coupling", "program": "dft", "known_error": "Our tests don't cover a spectrum that fails its checks."}, "notes": ["The remaining notes are on the crystal's structure and ground state.", "r²SCAN+rVV10 can choose the wrong magnetic order, or give one to a crystal that really has none."], "caution": "Some of these results are doubtful; see the notes after them.", "structure": {"cell": {"a": 14.66, "b": 16.49, "c": 5.439}, "sites": [["Cs", "8a", 0, 0, 0], ["Cs", "16b", 0.007, 0.1606, 0.4765], ["O", "16b", 0.1011, 0.184, 0.9612], ["O", "16b", 0.105, 0.4861, 0.0432]], "relaxed_in": "r²SCAN+rVV10", "starting_structure": "a calculated one, made by putting other elements into a structure from the Materials Project or the Crystallography Open Database and relaxing it with the learned potential PET-OMat"}, "values": {"refractive_index_at_589_nm": null, "onset_of_direct_absorption_at_1_per_μm_eV": null}, "ground_state": {"method": "r²SCAN+rVV10", "program": "dft", "energy_above_hull_meV_per_atom": 2, "magnetic_order": "ferromagnetic", "kind_of_order_is_decided_in_this_method": false}, "notes_on_the_results": {"notes": ["The unshifted direct gap is under 0.15 eV. The dipoles grow as one over that gap, and a shift doesn't shrink them, so the absorption near the edge can be far too high. So none of the figures in these notes is given as a value.", "Optical spectrum by independent particles, in the DFT code with r²SCAN+rVV10, without excitons, local fields, phonons or spin–orbit coupling. Every transition is moved up by 0.28 eV, which makes the least direct gap 0.41 eV, as in HSE06. The band gap in HSE06 is 0.29 eV, and without phonons nothing is absorbed between the two.", "The transition across r²SCAN+rVV10's least direct gap, at Γ, is weak: its Kane energy 2|p|²/m is 0.02 eV, as a mean over polarisations (0.06 along a, 0.00 along b and 0.00 along c). That is summed over the 2 transitions within about 0.03 eV of the lowest. No transition at that point up to 3.0 eV higher has a mean Kane energy of 1 eV.", "Averaged over polarisations, absorption reaches 1 per μm (10⁴ cm⁻¹) at 0.46 eV, which is 0.17 eV above the band gap of 0.29 eV, and 10 per μm at 0.65 eV. At 589 nm (2.10 eV) there is none.", "Some polarisation reaches 1 per μm at 0.44 eV, and at 0.59 eV all of them do, a spread of 0.15 eV. By axis, it is first reached at 0.44 eV along a, 0.45 eV along b and 0.59 eV along c.", "Up to 7 eV, the mean ε₂, smoothed by 0.1 eV, has peaks of 15 at 0.7 eV and 1.9 at 4.6 eV.", "With the ions held, the mean permittivity is 8.30 in the static limit, for a long-wave index of 2.88 and a birefringence of 1.936. At 589 nm the mean refractive index is 1.54 (1.10 along a, 1.67 along b and 1.75 along c), with a birefringence of 0.656. That photon's energy lies above the direct gap, so the index there is the real part of a complex one, and can change fast with the wavelength. The mean index rises by 0.1815 from 656 to 486 nm, for an Abbe number of 3.0, which doesn't count, since the crystal absorbs at or near those wavelengths.", "Sunlight (AM1.5G) offers 69.0 mA/cm² above the band gap of 0.29 eV, of which a film 500 nm thick on a mirror, with no reflection at its front, absorbs 28.7 by direct transitions. With only the radiative loss of a perfect absorber with that gap, the film's efficiency would be 1.4%.", "The shift exceeds the gap that it corrects, so the strength of the absorption near the edge is uncertain. In a magnet one shift for all transitions is crude, and those within an ion's own shell, which colour many such crystals, are missing. Local fields, which are strong in a molecule or a molecular ion, would lower the index most along its bonds, and can halve the birefringence.", "The remaining notes are on the crystal's structure and ground state.", "The magnetic order is undecided, since the lowest states are too close to rank with confidence.", "The gap depends on the order: in r²SCAN+rVV10 and on the same k-points, another state, with opposed spins and no net moment, has a gap of 0.27 eV.", "In r²SCAN+rVV10, a gap as narrow as this crystal's is often half the real one, or less."]}, "run_times": {"this_property": ["HSE06 single point with band energies, 2 runs (14 atoms, 24 k-points, spin-polarised): 42 s (bands at 4 k-points) and 85 s (bands at 2 k-points) on 16 vCPUs (Intel Xeon).", "r²SCAN+rVV10 single point with independent-particle optics (14 atoms, 360 k-points, 113 bands, k·p interpolation between the k-points, spin-polarised): 2.0 min on 16 vCPUs (AMD EPYC).", "r²SCAN+rVV10 single point with independent-particle optics (14 atoms, 360 k-points, 1 k-point for the optics, 18 empty bands, spin-polarised): 88 s on 16 vCPUs (AMD EPYC).", "Together these used 89 vCPU-minutes."]}}